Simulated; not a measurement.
{"formula": "Ba2BiInTe5", "space_group": "Cmc2_1", "property": "effective masses", "method": {"name": "r²SCAN+rVV10 without spin–orbit coupling or phonons, as the bare bands' conductivity masses, averaged over each edge's carriers at 300 K", "program": "The DFT code and BoltzTraP2 26.3.1", "known_error": "Without spin–orbit coupling, masses in compounds of Tl, Pb, Bi, Po or At can be far off, and in our tests on two lead chalcogenides were about four times the measured ones or more."}, "notes": ["A carrier's mass is the harmonic mean over directions.", "The distance to the next band is the least at one k-point, among the states within 0.1 eV of the edge.", "Spin–orbit coupling on its heavy atoms can change the masses markedly.", "Coordinates of k are in the reciprocal axes of the conventional cell.", "The remaining notes are on the crystal's structure and ground state.", "The ground state's two gaps alone don't show whether spin–orbit coupling has inverted the bands.", "Without spin–orbit coupling, the gap in r²SCAN+rVV10 of a compound of Pb, Bi or Po can be far wider than the real one, as it is in PbTe and Bi₂Te₃.", "With spin–orbit coupling a gap in r²SCAN+rVV10 is usually too narrow, unless the bands are inverted, so it needn't be nearer the real one than the gap without."], "structure": {"cell": {"a": 4.601, "b": 20.481, "c": 14.047}, "sites": [["Ba", "4a", 0, 0.1135, 0], ["Ba", "4a", 0, 0.1278, 0.3732], ["Bi", "4a", 0, 0.2149, 0.6637], ["In", "4a", 0, 0.4377, 0.2452], ["Te", "4a", 0, 0.0473, 0.6294], ["Te", "4a", 0, 0.2837, 0.0166], ["Te", "4a", 0, 0.3086, 0.323], ["Te", "4a", 0, 0.3583, 0.6846], ["Te", "4a", 0, 0.4962, 0.916]], "relaxed_in": "r²SCAN+rVV10", "starting_structure": "a calculated one from the Alexandria database"}, "values": {"electron_mass_mₑ": 0.22, "electron_masses_by_direction_mₑ": {"along a": 0.13, "along c": 0.24, "along b": 0.47}, "electron_density_of_states_mass_mₑ": 0.23, "effective_density_of_conduction_states_at_300_K_per_cm3": 2.8e+18, "conduction_bottom_at": "Γ", "distance_to_the_next_conduction_band_eV": 0.45, "hole_mass_mₑ": 0.65, "hole_masses_by_direction_mₑ": {"along c": 0.42, "along a": 0.47, "along b": 22}, "hole_density_of_states_mass_mₑ": 2.1, "effective_density_of_valence_states_at_300_K_per_cm3": 7.7e+19, "valence_top_at": "near k = (0.23, 1, 0)", "distance_to_the_next_valence_band_eV": 0.05}, "ground_state": {"method": "r²SCAN+rVV10", "program": "dft", "energy_above_hull_meV_per_atom": 0, "magnetic_order": "none"}, "run_times": {"this_property": ["r²SCAN+rVV10 single point with band energies, 6 runs (18 atoms, 20 k-points): from 26 s (bands at 26 k-points) to 2.7 min (bands at 320 k-points) on 16 vCPUs (AMD EPYC), summing to 12 min.", "r²SCAN+rVV10 single point with band energies (18 atoms, 20 k-points, bands at 1 k-point): 35 s on 4 vCPUs (AMD EPYC).", "BoltzTraP2, band interpolation and Boltzmann transport (18 atoms, 6 bands, 653 irreducible k-points): 10 s on 4 vCPUs (AMD EPYC).", "Together these used 3.1 vCPU-hours."]}}